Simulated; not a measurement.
{"formula": "Cu2AuBr8", "space_group": "C2/m", "property": "orbital make-up of the electronic states", "method": {"name": "r²SCAN+U+rVV10 (U = 3 eV on Cu), with Löwdin's projections of the states", "program": "our DFT code", "known_error": "In our tests on eleven compounds of Cr to Ni, VASP's U, which acts on other orbitals than our DFT code's, gave the d states 1 to 9 points more of the valence edge, in one made the lowest empty state another band's, and moved the d states' centre up by up to 0.4 eV and the anion's p down by up to 0.6 in the five where those were compared, while another choice of orbitals often changes a share by 10 to 60% of itself."}, "notes": ["Our DFT code projects the states on free atoms' orbitals, made orthogonal by Löwdin's method, and our own script averages over energy, so counts and shares are approximate.", "A shell's centre is the mean energy of the middle 80% of its filled states, over all its element's atoms, and its marks are the means around their 10% and 90% points. Its count includes its share of the bonds, so a formally empty shell has one too.", "Energies are from the valence-band top, and states are counted down to −12 eV, or −17 for Br 4p. A shell may have gaps between its marks, so its centre is a mean and needn't be a level. Weight in a distant band can pull a mark far out, and the centre too.", "The U lowers the filled states of the shell that it acts on and raises the empty ones, so these figures depend on its size.", "The shares of the highest filled and the lowest empty state are means over any states that are degenerate with them. Those within 0.3 eV can differ, since a flatter band nearby can outweigh that state.", "The rest of the states lies in shells that aren't named, such as most elements' outer s, or in no orbital, as between the atoms. Most metals' empty p shells aren't projected on, so their neighbours' counts and shares take in part of that weight.", "These states are calculated without spin–orbit coupling, which would split Au 5d and Br 4p.", "The remaining notes are on the crystal's structure and ground state.", "r²SCAN+U+rVV10 can choose the wrong magnetic order, or give one to a crystal that really has none."], "caution": "The crystal's structure or ground state is in some doubt; see the notes after the results.", "values": {"filled_shells": {"Cu 3d": {"electrons_per_atom": 9.6, "centre_eV": -2.62, "lower_mark_eV": -3.9, "upper_mark_eV": -0.8}, "Au 5d": {"electrons_per_atom": 9.2, "centre_eV": -4.23, "lower_mark_eV": -5.8, "upper_mark_eV": -2.0}, "Br 4p": {"electrons_per_atom": 5.3, "centre_eV": -2.25, "lower_mark_eV": -4.9, "upper_mark_eV": -0.5}}, "shares_within_0.3_eV_of_the_valence_band_top_percent": {"Br 4p": 71, "Cu 3d": 27, "Au 5d": 1, "the rest": 1}, "shares_within_0.3_eV_of_the_conduction_band_bottom_percent": {"Br 4p": 53, "Cu 3d": 44, "Au 5d": 1, "the rest": 3}, "shares_of_the_highest_filled_state_percent": {"Br 4p": 63, "Cu 3d": 32, "Au 5d": 3, "the rest": 2}, "shares_of_the_lowest_empty_state_percent": {"Br 4p": 52, "Cu 3d": 44, "Au 5d": 1, "the rest": 3}, "other_spins_edge_below_the_valence_band_top_eV": 0.15, "other_spins_edge_above_the_conduction_band_bottom_eV": 0.76, "top_and_bottom_have_opposite_spins": false}, "structure": {"cell": {"a": 11.556, "b": 9.684, "c": 6.042, "beta": 102.88}, "sites": [["Cu", "4i", 0.2261, 0, 0.7089], ["Au", "2a", 0, 0, 0], ["Br", "4i", 0.2677, 0, 0.3514], ["Br", "4i", 0.4356, 0, 0.8007], ["Br", "8j", 0.0986, 0.1787, 0.8156]], "relaxed_in": "r²SCAN+U+rVV10 (U = 3 eV on Cu)", "starting_structure": "a calculated one from the Alexandria database"}, "ground_state": {"method": "r²SCAN+U+rVV10", "program": "our DFT code", "energy_above_hull_meV_per_atom": 111, "magnetic_order": "ferromagnetic", "kind_of_order_is_decided_in_this_method": false}, "notes_on_the_results": {"notes": ["The remaining notes are on the crystal's structure and ground state.", "The magnetic order is undecided, since the lowest states are too close to rank with confidence.", "The gap depends on the order: in r²SCAN+U+rVV10 and on the same k-points, another state, with opposed spins and no net moment, has a gap that is 0.07 eV wider.", "The electrons with a U may settle in several states, and this is the lowest that a search found in this cell.", "Where a spin is spread over several atoms, as here, the gap in r²SCAN+U+rVV10 was mostly from a tenth to nearly all of HSE06's in our tests."]}, "run_times": {"this_property": ["Our DFT code, r²SCAN+U+rVV10 single point with density of states (11 atoms, 80 k-points, 640-point k-mesh for the density of states, spin-polarised): 99 s on 16 vCPUs (Intel Xeon)."]}}